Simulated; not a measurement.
{"title": "The resistivity that dilute S adds to CoSi2", "method": "Plane-wave PAW DFT in our DFT code, at 570 eV with a Fermi–Dirac smearing of 0.1 eV. In a small cell of 81 sites, r²SCAN relaxed each defect from one or more shaken starts with no symmetry, and the lowest end was searched for lower electronic and magnetic states in each functional but LAK, which is run without spin, and only where r²SCAN finds no moment. A moment that gains under 0.01 eV is dropped. That form, and up to two within 0.2 eV of it, were then relaxed with their symmetry held in a large cell of 192 sites at the crystal's own lattice, which chose between them. The resistivity is that of a lone defect in the infinite metal, to all orders in the large cell's self-consistent potential (on 3×3×3 k-points), and is averaged over its equivalent sites and orientations. One at.% is one defect for each 100 of the crystal's atoms. Between the sites, a separate search in that small cell began from the host's own relaxed interstitials, with the guest in the place of a neighbouring host atom. Up to five of its lowest new ends were further starts, and were ranked in the large cell too. One is taken if it's lower by about 0.02 eV or more. PBEsol, RPBE and LAK take the same structure, scaled to their own volume of the crystal. It's the cold, dilute limit, with no phonons, clusters or Kondo effect, and with no spin–orbit coupling unless that is named.", "our tests": "In our r²SCAN tests on about ten symmetric defects in six good metals, a denser mesh or a smearing of 0.04 eV changed the resistivity by at most 2%, and a cell of half the size by at most 4% (or 5% for one very weak scatterer). On 28 impurities' places, about twice as many fresh starts of the same kinds found nothing lower by more than about 0.01 eV, but other kinds of start often did. The functionals' spread is no bound on the error. Every guest between the sites also had a separate search, which began with it in a host atom's place. That found a lower form for about one in twelve, all in compounds, and their records give that form or tell of it. About half of all the guests between the sites also had a wider search in VASP, which led to a form lower than ours for about 4% of them, so some of the rest probably have one too. Where H, B, C, N, O, F, P, S, Cl or Ar stands for a host atom, it was also searched from farther off that site. That found a lower form or pair at about one site in five, as their records say. Other guests had that search only in a few roomy hosts. About 600 of the searched sites also had a wider search in VASP, which led to a still lower form or pair at about 4% of them, so some of the rest probably have one too.", "lab check": "This method passed its lab check on elemental metals. The main method differed from the measured residual resistivities of 67 solutes and vacancies, in 12 elemental metals, by 30% on average, where our limit for passing is 35%. The 6 vacancies were off by a factor of 1.6 on average (5 too high), and the 12 solutes in cobalt by a factor of 1.6 on average (11 too low). The worst was a magnetic solute, too low by a factor of 4.9 in r²SCAN, but within a quarter in three other functionals. The main method differed from 6 less certain values, among them Ru's only two, by a factor of 2.3 on average. We found no measurement for Rh, Ir or a compound.", "host": {"formula": "CoSi2", "structure": "fluorite", "space group": "Fm-3m (225)", "a, b and c in r²SCAN, Å": [5.316, 5.316, 5.316]}, "defects": [{"defect": "S as an extra atom that has pushed Co off its site", "the added resistivity in the dilute limit, in µΩ·cm per at.%, as a mean over directions": {"r²SCAN": 21.3, "PBEsol": 21.1, "RPBE": 21.4, "LAK": 21.9}, "the methods' range, as % of their mean": 4, "that resistivity from the small cell, in r²SCAN": {"relaxed": 21.5}, "the relaxed defect, in r²SCAN": {"nearest atoms' distances from it, Å (and those of their sites in the perfect crystal)": ["4 Si at 2.39 (2.15)", "4 Si at 2.71 (2.48)"], "largest move of a host atom, Å": 2.71, "its distance from the nearest site, which is Co's, Å": 0.29, "host atoms that moved over 1 Å": ["Co by 2.71 Å, to 2.27 Å from the nearest site, which is Si's"], "swelling of the crystal at a fixed number of sites, Å³, from the stress": 13.5, "Bader charge, e": -1.47, "host atoms' median Bader charges, e": {"Co": -1.18, "Si": 0.58}}, "search": {"starts": 5, "of which ended in this form": 1, "next lowest ends, in r²SCAN": [{"eV higher, in the large cell": 1.82, "nearest atoms": {"Si": 4, "Co": 3}, "shortest distance, Å": 2.09}, {"eV higher, in the small cell": 2.04, "nearest atoms": {"Si": 3, "Co": 3}, "shortest distance, Å": 2.04}]}, "doubts": ["Some of these results are doubtful; see the notes after them."], "notes_on_the_results": {"doubts": ["A host atom has moved 2.71 Å from its site, so the method is less reliable for it.", "In r²SCAN it lies 0.6 eV above two separate defects, S on the Co site and an extra Co atom, so it's probably only metastable against parting into those."]}}, {"defect": "S on the Co site", "the added resistivity in the dilute limit, in µΩ·cm per at.%, as a mean over directions": {"r²SCAN": 12.3, "PBEsol": 12.2, "RPBE": 12.4, "LAK": 12.7}, "the methods' range, as % of their mean": 4, "that resistivity from the small cell, in r²SCAN": {"relaxed": 12.5, "with the host's atoms left on their sites": 19.6}, "the relaxed defect, in r²SCAN": {"nearest atoms' distances from it, Å (and those of their sites in the perfect crystal)": ["8 Si at 2.52 (2.30)"], "largest move of a host atom, Å": 0.21, "swelling of the crystal at a fixed number of sites, Å³, from the stress": 9.2, "Bader charge, e": -1.4, "host atoms' median Bader charges, e": {"Co": -1.17, "Si": 0.58}}, "search": {"starts": 2, "of which ended in this form": 2}}, {"defect": "S on the Si site", "the added resistivity in the dilute limit, in µΩ·cm per at.%, as a mean over directions": {"r²SCAN": 2.54, "PBEsol": 2.62, "RPBE": 2.87, "LAK": 2.61}, "the methods' range, as % of their mean": 12, "that resistivity from the small cell, in r²SCAN": {"relaxed": 2.43, "with the host's atoms left on their sites": 3.96}, "the relaxed defect, in r²SCAN": {"nearest atoms' distances from it, Å (and those of their sites in the perfect crystal)": ["4 Co at 2.20 (2.30)"], "largest move of a host atom, Å": 0.1, "swelling of the crystal at a fixed number of sites, Å³, from the stress": 0.3, "Bader charge, e": -0.65, "host atoms' median Bader charges, e": {"Co": -1.16, "Si": 0.58}}, "search": {"starts": 2, "of which ended in this form": 2}}], "where it sits": {"about": "Each place's energy over the lowest one's, in eV, with any host atom that it replaces returned to the crystal. Vibrations are left out, and this doesn't say how much dissolves. The energies depend on the host's chemical potentials, and are given at the two outer bounds, where one of its own point defects costs nothing. A compound that forms a second phase first can stop an eV or more short of either. A functional is left out if those defects lack it, or if in it they would form by themselves. A place that is lowest at both bounds is lowest at any composition, and otherwise these don't settle it.", "at the bound that is rich in Co": {"as an extra atom that has pushed Co off its site": {"r²SCAN": 1.36, "PBEsol": 1.13, "RPBE": 1.18}, "on the Co site": {"r²SCAN": 0.72, "PBEsol": 0.56, "RPBE": 0.67}, "on the Si site": {"r²SCAN": 0.0, "PBEsol": 0.0, "RPBE": 0.0}}, "at the bound that is rich in Si": {"as an extra atom that has pushed Co off its site": {"r²SCAN": 1.58, "PBEsol": 1.42, "RPBE": 1.41}, "on the Co site": {"r²SCAN": 0.0, "PBEsol": 0.0, "RPBE": 0.0}, "on the Si site": {"r²SCAN": 0.69, "PBEsol": 0.72, "RPBE": 0.69}}, "halfway between those": {"as an extra atom that has pushed Co off its site": {"r²SCAN": 1.13, "PBEsol": 0.99, "RPBE": 0.96}, "on the Co site": {"r²SCAN": 0.01, "PBEsol": 0.0, "RPBE": 0.0}, "on the Si site": {"r²SCAN": 0.0, "PBEsol": 0.08, "RPBE": 0.01}}}, "series": ["The resistivity of S between the sites in conductors for wiring", "The resistivity of foreign atoms between the sites of CoSi2", "The resistivity of S in place of an atom in conductors for wiring", "The resistivity of foreign atoms on the Co site of CoSi2", "The resistivity of foreign atoms on the Si site of CoSi2"], "structures, in r²SCAN": {"crystal": {"primitive vectors, Å": [[0.0, 2.658, 2.658], [2.658, 0.0, 2.658], [2.658, 2.658, 0.0]], "atoms, Å": ["Co 0 0 0", "Si 1.329 1.329 1.329", "Si 3.987 3.987 3.987"], "supercell, in primitive vectors": [[4, 0, 0], [0, 4, 0], [0, 0, 4]]}, "S as an extra atom that has pushed Co off its site": {"place in the crystal, Å": [2.658, 2.658, -0.294], "nearest atoms, from there": ["S 0 0 0", "Si -1.458 1.458 -1.207", "Si 1.458 -1.458 -1.207", "Si -1.458 -1.458 -1.207", "Si 1.458 1.458 -1.207", "Si -1.476 -1.476 1.721", "Si 1.476 1.476 1.721", "Si -1.476 1.476 1.721", "Si 1.476 -1.476 1.721", "Co 0 0 3.004", "Co -2.661 0 -2.378", "Co 0 2.661 -2.378", "Co 0 -2.661 -2.378", "Co 2.661 0 -2.378", "Co -2.633 -2.633 0.272", "Co 2.633 2.633 0.272", "Co -2.633 2.633 0.272", "Co 2.633 -2.633 0.272", "Co 0 -2.583 2.947", "Co 2.583 0 2.947", "Co -2.583 0 2.947", "Co 0 2.583 2.947", "Si 1.329 -1.329 -3.749", "Si -1.329 1.329 -3.749", "Si -1.329 -1.329 -3.749", "Si 1.329 1.329 -3.749"]}, "S on the Co site": {"place in the crystal, Å": [0.0, 0.0, 0.0], "nearest atoms, from there": ["S 0 0 0", "Si 1.453 1.453 1.453", "Si -1.453 -1.453 1.453", "Si -1.453 1.453 -1.453", "Si -1.453 1.453 1.453", "Si 1.453 -1.453 -1.453", "Si 1.453 -1.453 1.453", "Si 1.453 1.453 -1.453", "Si -1.453 -1.453 -1.453", "Co 2.638 2.638 0", "Co -2.638 -2.638 0", "Co 2.638 0 2.638", "Co 0 -2.638 2.638", "Co -2.638 0 -2.638", "Co 0 2.638 -2.638", "Co 0 2.638 2.638", "Co -2.638 0 2.638", "Co -2.638 2.638 0", "Co 0 -2.638 -2.638", "Co 2.638 0 -2.638", "Co 2.638 -2.638 0"]}, "S on the Si site": {"place in the crystal, Å": [1.329, 1.329, 1.329], "nearest atoms, from there": ["S 0 0 0", "Co -1.27 -1.27 -1.27", "Co 1.27 1.27 -1.27", "Co 1.27 -1.27 1.27", "Co -1.27 1.27 1.27", "Si 0 0 2.753", "Si 0 2.753 0", "Si -2.753 0 0", "Si 2.753 0 0", "Si 0 -2.753 0", "Si 0 0 -2.753", "Si 2.648 2.648 0.007", "Si -2.648 -2.648 0.007", "Si 2.648 0.007 2.648", "Si -0.007 -2.648 2.648", "Si -2.648 0.007 -2.648", "Si -0.007 2.648 -2.648", "Si 0.007 2.648 2.648", "Si -2.648 -0.007 2.648", "Si -2.648 2.648 -0.007", "Si 0.007 -2.648 -2.648", "Si 2.648 -0.007 -2.648", "Si 2.648 -2.648 -0.007"]}}, "run_times": ["r²SCAN relaxation of the perfect crystal in our DFT code (3 atoms): 4 s on 8 vCPUs (AMD EPYC).", "r²SCAN relaxations from several starts, without symmetry, in our DFT code, 4 runs (81 to 82 atoms): 354 to 1,700 s each on 16 vCPUs (AMD EPYC, Intel Xeon, Intel Xeon 6975P-C).", "r²SCAN relaxation in our DFT code, 4 runs (192 to 193 atoms): 60 to 330 s each on 16 vCPUs (AMD EPYC, Intel Xeon 6975P-C, Intel Xeon Platinum 8488C).", "r²SCAN search for lower electronic states in our DFT code, 3 runs (81 to 82 atoms): 164 to 5,214 s each on 16 vCPUs (AMD EPYC, Intel Xeon).", "PBEsol stresses of the perfect crystal, for its volume, in our DFT code (3 atoms): 7 s on 8 vCPUs (AMD EPYC).", "PBEsol search for lower electronic states in our DFT code, 3 runs (81 to 82 atoms): 72 to 151 s each on 16 vCPUs (AMD EPYC, AMD EPYC 9R45, Intel Xeon 6975P-C).", "RPBE stresses of the perfect crystal, for its volume, in our DFT code (3 atoms): 8 s on 8 vCPUs (AMD EPYC).", "RPBE search for lower electronic states in our DFT code, 3 runs (81 to 82 atoms): 143 to 173 s each on 16 vCPUs (AMD EPYC, Intel Xeon, Intel Xeon 6975P-C).", "r²SCAN residual resistivity in our DFT code, 8 runs (81 to 193 atoms): 57 to 469 s each on 16 vCPUs (AMD EPYC, Intel Xeon, Intel Xeon 6975P-C, Intel Xeon Platinum 8259CL, Intel Xeon Platinum 8488C).", "PBEsol residual resistivity in our DFT code, 3 runs (192 to 193 atoms): 87 to 282 s each on 16 vCPUs (AMD EPYC, AMD EPYC 9755).", "RPBE residual resistivity in our DFT code, 3 runs (192 to 193 atoms): 146 to 331 s each on 16 vCPUs (AMD EPYC, Intel Xeon 6975P-C, Intel Xeon Platinum 8488C).", "LAK stresses of the perfect crystal, for its volume, in our DFT code (3 atoms): 12 s on 8 vCPUs (AMD EPYC).", "LAK residual resistivity in our DFT code, 3 runs (192 to 193 atoms): 172 to 303 s each on 16 vCPUs (AMD EPYC, Intel Xeon, Intel Xeon 6975P-C).", "r²SCAN single point on the perfect supercell in our DFT code, 2 runs (81 to 192 atoms): 10 to 12 s each on 16 vCPUs (AMD EPYC).", "PBEsol single point on the perfect supercell in our DFT code (192 atoms): 10 s on 16 vCPUs (AMD EPYC).", "RPBE single point on the perfect supercell in our DFT code (192 atoms): 10 s on 16 vCPUs (AMD EPYC).", "r²SCAN stresses of the perfect crystal, for its volume, in our DFT code (3 atoms): 13 s on 8 vCPUs (AMD EPYC)."]}